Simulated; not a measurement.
{"formula": "Rb2TcIBr5", "space_group": "I4mm", "property": "magnetocrystalline anisotropy and orbital moments", "method": {"name": "r²SCAN with spin–orbit coupling, in the projected form, by second variation", "program": "dft", "known_error": "On insulators with first-row d³ or high-spin d⁵ ions in our tests, it missed the measured anisotropy by up to 0.35 meV per magnetic atom. On eight of those in the DFT code, second variation missed by up to 0.13 meV, which was half of that crystal's measured value, and gave the wrong sign for one with a tiny anisotropy. r²SCAN has no unique form for spins that can tilt. On 60 random magnets with small cells, in the DFT code but with older PAW data and coarser k-meshes, the spin–orbit part in its multicollinear form, which we trust less, differed from the projected form's by a median of 21%, and had the other sign for 6. In the projected form, second variation came within 10% of self-consistent runs for 56 of the 58 of those that had both."}, "notes": ["With 4d and 5d ions we have set three insulators against measurements, whose sizes are uncertain by a factor of two or three. For SrRu₂O₆ and NaOsO₃ r²SCAN gave the measured easy axis, but a smaller size, by up to about five times, or fifteen with canting left out. For (NH₄)₂ReF₆, with rubidium standing in for its ammonium, it gave about twice the size that a powder's susceptibility suggests, and the other sign.", "The anisotropy is for 0 K, and includes the dipolar energy. We haven't tested the orbital moments against measurements.", "An element's sites are numbered as they come in the structure.", "The remaining notes are on the crystal's structure and ground state.", "Without a U, the gap in r²SCAN+rVV10 of a compound with moments on an open d shell can be several times too narrow.", "With spin–orbit coupling a gap in r²SCAN+rVV10 is usually too narrow, so it needn't be nearer the real one than the gap without.", "r²SCAN+rVV10 can choose the wrong magnetic order, or give one to a crystal that really has none."], "structure": {"cell": {"a": 7.469, "c": 10.618}, "sites": [["Rb", "4b", 0, 0.5, 0], ["Tc", "2a", 0, 0, 0.2485], ["I", "2a", 0, 0, 0.5042], ["Br", "2a", 0, 0, 0.0092], ["Br", "8c", 0.2385, 0.2385, 0.2506]], "relaxed_in": "r²SCAN+rVV10", "starting_structure": "a calculated one from the Alexandria database"}, "values": {"anisotropy_constant_MJ_per_m3": -0.35, "anisotropy_energy_meV_per_magnetic_atom": -0.65, "easy_plane_at_right_angles_to": "c", "direction_is_clear_of_the_known_error": true, "orbital_moments_μB": {"spins along c": {"Tc": 0.024, "Br1": 0.006, "Br2": 0.002}, "spins along a": {"Tc": 0.051, "Br1": -0.001, "Br2": 0.004}}}, "ground_state": {"method": "r²SCAN+rVV10", "program": "dft", "energy_above_hull_meV_per_atom": 8, "magnetic_order": "antiferromagnetic"}, "notes_on_the_results": {"notes": ["In the calculated order, spins are parallel out to 7.47 Å, and opposed in all of the Tc–Tc pairs at 7.49 Å and in none at 10.56 Å. The real crystal's pattern can be another.", "Spin–orbit coupling is added to the collinear state by second variation. In r²SCAN the spin moments within atomic spheres are Tc ±2.21, Br2 ±0.03 μB. Without spin–orbit coupling, and on a rough k-mesh, the gap is about 1.5 eV.", "The spins lie in the plane at right angles to c. Along c they cost 0.65 meV per magnetic atom more, so K = −0.354 MJ/m³, to within about 0.005 from the k-points and their smearing.", "In meV per magnetic atom, the energy along a less that along c is made of −0.65 from spin–orbit coupling in second variation and −0.01 from the dipolar fields between the atoms (without a sample's shape). Half the change in each element's spin–orbit energy is Rb +0.00, Tc +0.02, I −0.96, Br +0.32. That splits what two elements cause together equally between them, and would add up to the first part if second order were exact.", "Orbital moments are means over a site's atoms, projected on orthogonalised (Löwdin) atomic orbitals, in second variation, and positive where parallel to the atom's spin.", "The dipolar part is summed over the spin density of the run without spin–orbit coupling. It leaves out each atom's field on itself, taking an atom to be all the points that lie nearest to it.", "In its projected form, r²SCAN sees the spin density only along the direction that is being tested, so a tilt of the spins away from that direction has no exchange field.", "The finest k-mesh has 216 points, with a smearing of 0.05 eV. The directions are compared by their free energies at that smearing. The PAW data and the cutoff, of 528 eV, are the defaults of the DFT code."]}, "run_times": {"this_property": ["r²SCAN single point (18 atoms, 3×3×3 k-mesh, spin-polarised): 10 s on 8 vCPUs (Intel Xeon).", "NumPy and SciPy, dipolar sum over the spin density: 9 s on 8 vCPUs (Intel Xeon).", "r²SCAN single point with force-theorem magnetic anisotropy, continued from the converged state (18 atoms, 3×3×3 k-mesh, 6×6×6 k-mesh for the non-self-consistent bands, spin-polarised): 2.1 min on 8 vCPUs (Intel Xeon).", "Together these used 19 vCPU-minutes."]}}